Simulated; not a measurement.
{"formula": "CuGaS2", "space_group": "I-42d", "property": "relaxed structure and ground state", "method": {"name": "vdW-DF3-opt2", "program": "VASP 6.6.1", "in_general": "The crystal is relaxed with density functional theory in VASP, a plane-wave PAW code, using vdW-DF3-opt2, a nonlocal van der Waals functional, with spin. DFT starts from a learned potential's guess (PET-MAD or PET-OMat) where that lies near the starting structure, and from the starting structure too where the guess goes far. A few collinear magnetic orders are tried wherever a moment survives, and the relaxation keeps the starting symmetry unless such an order lowers it. All this is at 0 K, for perfectly ordered crystals, without zero-point energy, spin–orbit coupling or a Hubbard U. VASP gives the energies, forces and stresses, and our own optimiser moves the atoms and the cell, with the stress corrected for the finite cutoff."}, "values": {"volume_Å3_per_atom": 18.8, "density_g_per_cm3": 4.36, "formation_energy_eV_per_atom": -0.624, "band_gap_eV": 0.7, "least_direct_gap_eV": 0.7, "magnetic_order": "none"}, "structure": {"cell": {"a": 5.336, "c": 10.566}, "sites": [["Cu", "4a", 0, 0, 0], ["Ga", "4b", 0, 0, 0.5], ["S", "8d", 0.2474, 0.25, 0.125]], "relaxed_in": "vdW-DF3-opt2", "starting_structure": "a measured one from the Crystallography Open Database", "before_relaxation": {"space_group": "I-42d", "cell": {"a": 5.347, "c": 10.474}, "sites": [["Cu", "4a", 0, 0, 0], ["Ga", "4b", 0, 0, 0.5], ["S", "8d", 0.2538, 0.25, 0.125]]}}, "measured": ["Measured at an unlisted temperature: a = 5.347 Å and c = 10.474 Å (Abrahams and Bernstein, The Journal of Chemical Physics, 1973; COD 9009886). The relaxed volume is 0.5% larger. In the measured cell, the relaxed fractional coordinates put every atom within 0.04 Å of its measured place."], "notes_on_the_results": {"notes": ["Relaxed CuGaS₂: space group I-42d, 8 atoms in the primitive cell, 18.80 Å³ per atom, 4.36 g/cm³", "Neighbours: Cu has 4 S at 2.29 Å [CuS₄ tetrahedron]. Ga has 4 S at 2.31 Å [GaS₄ tetrahedron]. S has 2 Cu at 2.29 Å and 2 Ga at 2.31 Å. The shortest Cu–Cu distance is 3.75 Å, Cu–Ga 3.75 Å and Ga–Ga 3.75 Å.", "Formation energy: −0.624 eV per atom, from fcc Cu (space group Fm-3m), α-Ga (space group Cmce) and orthorhombic S₈ (space group Fddd).", "Magnetism: no moments survive from a start with parallel spins.", "Band gap (vdW-DF3-opt2): 0.70 eV, direct, at Γ."]}, "run_times": {"this_calculation": ["VASP, vdW-DF3-opt2 single point, 3 runs (8 atoms): from 22 s (32 k-points, spin-polarised, light settings) to 39 s (147 k-points) on 16 vCPUs, summing to 1.7 min.", "The learned potential PET-OMat, finite-difference Hessian to precondition DFT's relaxation (8 atoms): 9 s on 4 vCPUs (AMD EPYC).", "VASP, vdW-DF3-opt2 relaxation (8 atoms, 75 k-points, 3 steps): 69 s on 16 vCPUs (AMD EPYC).", "VASP, vdW-DF3-opt2 single point with band energies (8 atoms, 147 k-points, bands at 93 k-points): 50 s on 16 vCPUs (AMD EPYC).", "Together these used 59 vCPU-minutes."]}}